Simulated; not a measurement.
{"formula": "Hf3CS3", "space_group": "P2_1/m", "property": "band gap", "method": {"name": "HSE06, without phonons or spin–orbit coupling, but for the values that name the coupling", "program": "dft", "known_error": "In our tests HSE06 closed several narrow gaps, of up to 0.3 eV, and an optical one of 0.75 eV. A zero can also be false where the real crystal has a lower symmetry."}, "notes": ["The calculation keeps the crystal's symmetry, so it could miss a gap that needs orbitals or charges to order, or atoms to pair."], "structure": {"cell": {"a": 7.16, "b": 3.479, "c": 9.934, "beta": 91.18}, "sites": [["Hf", "2e", 0.0991, 0.25, 0.3886], ["Hf", "2e", 0.1245, 0.25, 0.8534], ["Hf", "2e", 0.6676, 0.25, 0.3754], ["C", "2e", 0.1234, 0.25, 0.6253], ["S", "2e", 0.132, 0.25, 0.1265], ["S", "2e", 0.6217, 0.25, 0.6294], ["S", "2e", 0.6257, 0.25, 0.1256]], "relaxed_in": "r²SCAN", "starting_structure": "a calculated one from the Alexandria database"}, "values": {"band_gap_eV": 0.0, "band_gap_with_spin_orbit_eV": 0.0}, "ground_state": {"method": "r²SCAN", "program": "dft", "energy_above_hull_meV_per_atom": 12, "band_gap_eV": 0.0, "band_gap_with_spin_orbit_eV": 0.0, "magnetic_order": "none"}, "notes_on_the_results": {"notes": ["The valence and conduction bands overlap, by at least 0.36 eV.", "When HSE06 is made self-consistent with spin–orbit coupling, any gap is still under 0.05 eV."]}, "run_times": {"this_property": ["HSE06 single point with band energies (14 atoms, 72 k-points, bands at 11 k-points): 6.1 min on 16 vCPUs (AMD EPYC).", "HSE06+SOC single point with band energies (14 atoms, 72 k-points, bands at 3 k-points): 91 min on 32 vCPUs (AMD EPYC).", "Together these used 50 vCPU-hours."]}}